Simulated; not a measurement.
{"property": "XPS core-level shifts at a defect", "host": "4H-SiC", "formula": "SiC", "space_group": "P6_3mc", "defect": "Si on a site of C next to an interstitial F", "symbol": "Si_C–F_i(+3)", "charge": 3, "series": ["Core-level shifts of F in 4H-SiC", "Core-level shifts of the host's atoms around an interstitial guest next to Si on a site of C in 4H-SiC"], "method": "Every value is calculated by DFT, and not measured, in the plane-wave PAW program VASP 6.6.1. The cell has 160 sites, on a lattice from r²SCAN in our DFT code, with one mean-value k-point, a cutoff of 410 eV and the PAW files C, F and Si_GW. The start is the lowest state of this charge in an earlier search of many sites, shapes and spins, in r²SCAN and HSE06. Its relaxation is in the meta-GGA r²SCAN, as a closed shell. That state's bonds, charges and core levels are used to choose at most three atoms, within 5.5 Å of the defect. On that structure, r²SCAN, the screened hybrid HSE06 and the GGA PBEsol give each one's binding energy as the difference of two total energies (ΔSCF), without and with a whole core hole. Its electron leaves the cell, the valence electrons relax, and the atoms and the other core electrons are held. The hole has no spin, and there is no spin–orbit coupling. Such an energy holds a constant of the PAW file, so only its shift is given, from a reference in the same supercell. Our own code aligns each cell with the perfect one by its far atoms' core levels, and takes out the potential of a charged defect's images, as Kumagai and Oba's point charges (Phys. Rev. B 89, 195205) in the crystal's calculated static permittivity. Bader charges are from critic2, with the smooth valence density summed in the whole density's basins, so they can differ from all-electron ones. The warm-ups start from neutral atoms' density, which in a charged cell draws a harmless warning from VASP's mixer (BRMIX).", "definitions": "A positive shift is to a higher binding energy. It's that between two peaks of one sample, with one Fermi level, in the limit of few defects. A defect that moves the Fermi level also moves all the peaks together, which isn't counted. A charged defect's own potential is counted, with no screening by free carriers or by a nearby defect of the other sign. The initial-state part is from the Kohn–Sham core level in the ground state, and the screening part is the rest, which is negative where the electrons screen the hole better than at the reference. The final state is the one that an SCF with a closed shell reached, and there are no satellites, widths or intensities. Few atoms lie beside a dilute defect, so a shift doesn't show that its peak could be seen. A small v is a vacancy.", "lab_check": "This method missed its lab check, whose mark was a mean miss of 25%. On 36 shifts of a host's atom with one or two known bonds changed, r²SCAN's mean miss was 0.63 eV, or 56% of the measured shifts' mean size (59% in HSE06 and 52% in PBEsol). Of the 34 that were measured at 0.3 eV or more, it gave 33 the right sign and 1 almost no shift, but it gave the smaller shift of Si–H in silicon the wrong sign. All are lines of O, C, Si, Ge or As, so no metal's line was checked, and none was measured at a lone defect in a bulk crystal. They are of the same bond at a surface, at an interface or in a film, where its strain, screening and charge differ. Our shift was too large in 13 of the 14 where our defect was charged (mostly O–H), and too small in 15 of the 22 where it was neutral. On 6 shifts between two forms of a guest, mostly in heavily doped or implanted samples, r²SCAN's mean miss was 2.55 eV (89%), with every sign right. Most of that miss is from two shifts in SiO₂ between forms of opposite charge, which it made about 2.5 times too large.", "known_error": "In our tests in r²SCAN, a cell about twice as large moved 35 shifts at 16 charged defects by a mean 0.02 eV (1.5% of their mean size) and at most 0.08, and 12 shifts at 6 neutral ones by a mean 0.04 eV (6%) and at most 0.15, at a deep defect in silicon. A cutoff of 600 eV with harder PAW files for the light elements moved 20 shifts by a mean 0.01 eV (0.7%). Like atoms' core levels in the perfect cells differ by up to 0.04 eV, and mostly by under 0.01, so a shift of under 0.1 eV means little. Searching 61 defects again, with three times the random moves, found a lower state at 7 of their 183 stable charges (4%).", "notes": ["In our tests on a few gas molecules, the frozen core of this PAW file for Si made Si 2p shifts about 10% larger than all-electron ΔSCF's in PySCF with bonds to F or Cl, and about 20% with bonds to O."], "lines": [{"line": "F 1s", "atom": "F2", "which": "the defect's own F", "neighbours_in_r²SCAN": "2 Si at 1.72 to 1.74 Å", "Bader_charge_in_r²SCAN_e": -0.97, "against": "the line of F_C(+1) in the same crystal", "shift_eV": {"r²SCAN": 1.12, "HSE06": 1.14, "PBEsol": 1.11}, "agreement_between_methods": "The three methods agree on the sign. They span 0.03 eV, or 3% of their mean size.", "parts_in_r²SCAN_eV": {"initial_state": 1.01, "screening": 0.11}, "alignment_and_images_included_in_r²SCAN_eV": 0.73, "reference_sites_in_r²SCAN": [{"neighbours": "2 Si at 1.79 to 1.80 Å", "Bader_charge_e": -0.99}]}, {"line": "Si 2p", "atom": "Si1", "which": "part of the defect itself, on no site of Si's own or sharing one", "neighbours_in_r²SCAN": "1 F at 1.72 Å, 1 C at 1.97 Å and 3 Si at 2.17 to 2.56 Å", "Bader_charge_in_r²SCAN_e": 0.39, "against": "the mean line of Si's sites in the perfect crystal", "shift_eV": {"r²SCAN": 1.5, "HSE06": 1.59, "PBEsol": 1.49}, "agreement_between_methods": "The three methods agree on the sign. They span 0.10 eV, or 7% of their mean size.", "parts_in_r²SCAN_eV": {"initial_state": 1.72, "screening": -0.22}, "alignment_and_images_included_in_r²SCAN_eV": 1.07, "reference_sites_in_r²SCAN": [{"share": 0.5, "neighbours": "4 C at 1.88 to 1.89 Å", "Bader_charge_e": 2.74, "shift_from_the_mean_eV": -0.02}, {"share": 0.5, "neighbours": "4 C at 1.89 to 1.90 Å", "Bader_charge_e": 2.73, "shift_from_the_mean_eV": 0.02}]}, {"line": "C 1s", "atom": "C19", "which": "the C whose bonds the defect changes most, or one of several such, which is on or near a site of its own, 4.4 Å from the nearest part of the defect", "neighbours_in_r²SCAN": "5 Si at 1.89 to 2.06 Å", "Bader_charge_in_r²SCAN_e": -2.8, "against": "the line of C on the same kind of site in the perfect crystal", "shift_eV": {"r²SCAN": 2.12, "HSE06": 2.13, "PBEsol": 2.03}, "shift_from_the_mean_line_of_all_its_sites_eV": {"r²SCAN": 2.14, "HSE06": 2.16, "PBEsol": 2.06}, "agreement_between_methods": "The three methods agree on the sign. They span 0.10 eV, or 5% of their mean size.", "parts_in_r²SCAN_eV": {"initial_state": 2.3, "screening": -0.18}, "alignment_and_images_included_in_r²SCAN_eV": 0.97, "reference_sites_in_r²SCAN": [{"share": 0.5, "neighbours": "4 Si at 1.88 to 1.90 Å", "Bader_charge_e": -2.73, "shift_from_the_mean_eV": -0.03}, {"is_this_atom's": true, "share": 0.5, "neighbours": "4 Si at 1.89 Å", "Bader_charge_e": -2.73, "shift_from_the_mean_eV": 0.03}]}], "structure_in_r²SCAN": {"shape": "One Si lies 0.96 Å from a 4-fold site of C, with 1 F at 1.72 Å, 1 C at 1.97 Å and 3 Si at 2.17 to 2.56 Å. One F lies between the sites, with 2 Si at 1.72 to 1.74 Å. Those two atoms are 1.72 Å apart. Of the host's other atoms, these have drawn together: Si–Si from 3.08 to 2.50 Å, Si–Si from 3.08 to 2.56 Å, Si–Si from 3.08 to 2.50 Å and Si–C from 3.15 to 2.03 Å. The site of C that holds Si is of kind 2 of 2, which has 4 Si at 1.89 Å in the perfect crystal.", "largest_force_eV_per_Å": 0.03, "triplet_above_the_closed_shell_at_this_structure_and_k_point_eV": 2.1, "nearest_and_most_shifted_atoms": {"columns": "atom, x, y and z (Å from the defect's middle), Bader charge (e), and initial-state shift (eV; C 1s, F 1s and Si 2p) from its own site in the perfect crystal, or for one of the defect's own atoms from its reference", "rows": ["Si1 -0.740 0.436 0.034 +0.39 +1.72", "F2 0.741 -0.436 -0.034 -0.97 +1.01", "Si3 1.826 -1.049 1.186 +2.80 +1.95", "C4 -1.481 0.850 -1.744 -2.74 +2.78", "Si5 -0.019 2.107 1.211 +2.52 +0.61", "Si6 -1.848 -1.025 1.208 +2.52 +0.62", "Si7 0.080 -0.048 -2.343 +2.74 +2.32", "C8 1.551 -2.718 0.502 -2.73 +0.93", "C9 3.146 0.016 0.505 -2.73 +0.96", "C10 -1.650 2.791 0.531 -2.71 +1.07", "C11 -3.266 0.023 0.531 -2.71 +1.02", "C12 -0.015 -1.852 -2.096 -2.73 +1.22", "C13 1.597 0.937 -2.094 -2.73 +1.23", "Si14 1.544 -2.687 -1.400 +2.75 +1.03", "Si15 3.102 0.005 -1.398 +2.75 +1.02", "Si16 -1.562 2.766 -1.346 +2.74 +1.27", "C17 1.511 -0.869 2.986 -2.72 +1.33", "Si18 -1.611 0.924 -4.005 +2.63 +2.15", "C19 -0.002 -0.001 -4.374 -2.80 +2.30"]}, "references": {"F_C(+1)": "One F lies 0.86 Å from a 4-fold site of C, with 2 Si at 1.79 to 1.80 Å. The site of C that holds F is of kind 2 of 2, which has 4 Si at 1.89 Å in the perfect crystal."}, "primitive_cell_Å": ["3.0779 0.0000 0.0000", "-1.5390 2.6655 0.0000", "0.0000 0.0000 10.0772"], "supercell_matrix": [[0, 4, 0], [2, -1, -1], [-5, -2, 0]], "nearest_image_Å": 12.3}, "run_times": ["r²SCAN relaxation in VASP, with core levels and a triplet's single point, 2 runs (160 to 161 atoms): 555 to 634 s each on 16 vCPUs (AMD EPYC).", "r²SCAN relaxation of the perfect cell in VASP, with core levels and Bader charges (160 atoms): 369 s on 16 vCPUs (AMD EPYC).", "r²SCAN single point in VASP, and its Bader charges in critic2, 3 runs (160 to 161 atoms): 179 to 228 s each on 16 vCPUs (AMD EPYC).", "r²SCAN single points without a core hole and with each, in VASP, from a semilocal warm-up, 4 runs (160 to 161 atoms): 379 to 752 s each on 16 vCPUs (AMD EPYC).", "HSE06 single point without a core hole, in VASP, from a semilocal warm-up, 3 runs (160 to 161 atoms): 336 to 651 s each on 16 vCPUs (AMD EPYC, Intel Xeon).", "HSE06 single point with a core hole, in VASP, from a semilocal warm-up, 8 runs (160 to 161 atoms): 397 to 755 s each on 16 vCPUs (AMD EPYC, Intel Xeon).", "PBEsol single points without a core hole and with each, in VASP, from a semilocal warm-up, 4 runs (160 to 161 atoms): 191 to 274 s each on 16 vCPUs (AMD EPYC).", "PBEsol single point without a core hole, in VASP, from a semilocal warm-up (160 atoms): 72 s on 16 vCPUs (AMD EPYC)."]}